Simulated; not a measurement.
{"series": "Responses to fields and strains: ZrO2 with 2 Ge on cation sites and n uncompensated anion vacancies, in a cell of 32 formula units, stress-free", "what_changes": "the number n", "about": "These values are gathered from the members' own records, and the series may have further members that aren't given here. A pair of members is compared in the methods that have both. The methods disagree on it if two put it in opposite orders, each by more than any stated margin, and it's otherwise too close to tell if one is within that margin. Signs are counted likewise. A percentage is null where the mean size is within the margin. Agreement between methods doesn't show that they're right.", "quantities": [{"quantity": "the polar phase's mean static permittivity", "methods_and_checks": ["DFT, for one domain at 0 K, from structures that the learned potential PET-MAD proposed. Each functional has its own relaxations. Against measurements, the static permittivity of stress-free cells in r²SCAN+rVV10 had errors of −31 to +145% (8 values) in HfO2 and its alloys and −11 to +27% (6 values) in ZrO2 and its alloys."], "members": [{"member": "n = 0 (Zr30Ge2O64)", "r²SCAN+rVV10": 27.0, "r²SCAN": 28.1, "PBEsol": 28.0, "LDA": 25.9, "HSE06": 27.1}, {"member": "n = 1 (Zr30Ge2O63)", "r²SCAN+rVV10": 26.4, "r²SCAN": 26.7, "PBEsol": 29.2, "LDA": 27.8, "HSE06": 25.6}, {"member": "n = 2 (Zr30Ge2O62)", "r²SCAN+rVV10": 26.4, "r²SCAN": 26.1, "PBEsol": 30.9, "LDA": 30.0, "HSE06": 25.1}], "agreement": {"margin": 0.3, "all methods": {"on_each_member's_sign": {"agree": 3, "disagree": 0}, "on_each_pair's_order": {"agree": 0, "disagree": 3}}, "r²SCAN against r²SCAN+rVV10": {"on_each_member's_sign": {"agree": 3, "disagree": 0}, "on_each_pair's_order": {"agree": 2, "disagree": 0, "too_close_to_tell": 1}, "mean_difference": 0.367, "mean_absolute_difference_as_percent_of_the_mean_size": 2.1, "mean_absolute_difference_in_changes_between_members_as_percent_of_their_mean_size": 233.3}, "PBEsol against r²SCAN+rVV10": {"on_each_member's_sign": {"agree": 3, "disagree": 0}, "on_each_pair's_order": {"agree": 0, "disagree": 2, "too_close_to_tell": 1}, "mean_difference": 2.77, "mean_absolute_difference_as_percent_of_the_mean_size": 10.4, "mean_absolute_difference_in_changes_between_members_as_percent_of_their_mean_size": 583.3}, "LDA against r²SCAN+rVV10": {"on_each_member's_sign": {"agree": 3, "disagree": 0}, "on_each_pair's_order": {"agree": 0, "disagree": 2, "too_close_to_tell": 1}, "mean_difference": 1.3, "mean_absolute_difference_as_percent_of_the_mean_size": 7.6, "mean_absolute_difference_in_changes_between_members_as_percent_of_their_mean_size": 783.3}, "HSE06 against r²SCAN+rVV10": {"on_each_member's_sign": {"agree": 3, "disagree": 0}, "on_each_pair's_order": {"agree": 2, "disagree": 0, "too_close_to_tell": 1}, "mean_difference": -0.667, "mean_absolute_difference_as_percent_of_the_mean_size": 2.8, "mean_absolute_difference_in_changes_between_members_as_percent_of_their_mean_size": 233.3}}}, {"quantity": "the polar phase's e33, in C/m²", "methods_and_checks": ["DFT, for one domain at 0 K, from structures that the learned potential PET-MAD proposed. Each functional has its own relaxations. Signs are for an axis along the polarisation, as counted from the fluorite structure. This quantity wasn't checked against measurements in HfO2 or ZrO2."], "members": [{"member": "n = 0 (Zr30Ge2O64)", "r²SCAN+rVV10": -1.89, "r²SCAN": -1.75, "PBEsol": -1.76, "LDA": -1.94, "HSE06": -1.72}, {"member": "n = 1 (Zr30Ge2O63)", "r²SCAN+rVV10": -1.82, "r²SCAN": -1.58, "PBEsol": -1.8, "LDA": -1.89, "HSE06": -1.46}, {"member": "n = 2 (Zr30Ge2O62)", "r²SCAN+rVV10": -1.94, "r²SCAN": -1.49, "PBEsol": -1.77, "LDA": -2.8, "HSE06": -1.34}], "agreement": {"margin": 0.015, "all methods": {"on_each_member's_sign": {"agree": 3, "disagree": 0}, "on_each_pair's_order": {"agree": 0, "disagree": 3}}, "r²SCAN against r²SCAN+rVV10": {"on_each_member's_sign": {"agree": 3, "disagree": 0}, "on_each_pair's_order": {"agree": 1, "disagree": 2}, "mean_difference": 0.277, "mean_absolute_difference_as_percent_of_the_mean_size": 14.7, "mean_absolute_difference_in_changes_between_members_as_percent_of_their_mean_size": 258.3}, "PBEsol against r²SCAN+rVV10": {"on_each_member's_sign": {"agree": 3, "disagree": 0}, "on_each_pair's_order": {"agree": 0, "disagree": 2, "too_close_to_tell": 1}, "mean_difference": 0.107, "mean_absolute_difference_as_percent_of_the_mean_size": 5.7, "mean_absolute_difference_in_changes_between_members_as_percent_of_their_mean_size": 125.0}, "LDA against r²SCAN+rVV10": {"on_each_member's_sign": {"agree": 3, "disagree": 0}, "on_each_pair's_order": {"agree": 3, "disagree": 0}, "mean_difference": -0.327, "mean_absolute_difference_as_percent_of_the_mean_size": 17.3, "mean_absolute_difference_in_changes_between_members_as_percent_of_their_mean_size": 675.0}, "HSE06 against r²SCAN+rVV10": {"on_each_member's_sign": {"agree": 3, "disagree": 0}, "on_each_pair's_order": {"agree": 1, "disagree": 2}, "mean_difference": 0.377, "mean_absolute_difference_as_percent_of_the_mean_size": 20.0, "mean_absolute_difference_in_changes_between_members_as_percent_of_their_mean_size": 358.3}}}, {"quantity": "the polar phase's d33 with its plane clamped, in pm/V", "methods_and_checks": ["DFT, for one domain at 0 K, from structures that the learned potential PET-MAD proposed. Each functional has its own relaxations. Signs are for an axis along the polarisation, as counted from the fluorite structure. This quantity wasn't checked against measurements in HfO2 or ZrO2."], "members": [{"member": "n = 0 (Zr30Ge2O64)", "r²SCAN+rVV10": -4.96, "r²SCAN": -4.59, "PBEsol": -4.78, "LDA": -5.09, "HSE06": -4.4}, {"member": "n = 1 (Zr30Ge2O63)", "r²SCAN+rVV10": -5.17, "r²SCAN": -4.46, "PBEsol": -5.27, "LDA": -5.25, "HSE06": -3.97}, {"member": "n = 2 (Zr30Ge2O62)", "r²SCAN+rVV10": -6.17, "r²SCAN": -4.58, "PBEsol": -5.94, "LDA": -9.96, "HSE06": -3.93}], "agreement": {"margin": 0.05, "all methods": {"on_each_member's_sign": {"agree": 3, "disagree": 0}, "on_each_pair's_order": {"agree": 0, "disagree": 2, "too_close_to_tell": 1}}, "r²SCAN against r²SCAN+rVV10": {"on_each_member's_sign": {"agree": 3, "disagree": 0}, "on_each_pair's_order": {"agree": 1, "disagree": 1, "too_close_to_tell": 1}, "mean_difference": 0.89, "mean_absolute_difference_as_percent_of_the_mean_size": 16.4, "mean_absolute_difference_in_changes_between_members_as_percent_of_their_mean_size": 100.8}, "PBEsol against r²SCAN+rVV10": {"on_each_member's_sign": {"agree": 3, "disagree": 0}, "on_each_pair's_order": {"agree": 3, "disagree": 0}, "mean_difference": 0.103, "mean_absolute_difference_as_percent_of_the_mean_size": 3.1, "mean_absolute_difference_in_changes_between_members_as_percent_of_their_mean_size": 27.3}, "LDA against r²SCAN+rVV10": {"on_each_member's_sign": {"agree": 3, "disagree": 0}, "on_each_pair's_order": {"agree": 3, "disagree": 0}, "mean_difference": -1.33, "mean_absolute_difference_as_percent_of_the_mean_size": 24.5, "mean_absolute_difference_in_changes_between_members_as_percent_of_their_mean_size": 306.6}, "HSE06 against r²SCAN+rVV10": {"on_each_member's_sign": {"agree": 3, "disagree": 0}, "on_each_pair's_order": {"agree": 0, "disagree": 2, "too_close_to_tell": 1}, "mean_difference": 1.33, "mean_absolute_difference_as_percent_of_the_mean_size": 24.5, "mean_absolute_difference_in_changes_between_members_as_percent_of_their_mean_size": 138.8}}}, {"quantity": "the tetragonal phase's mean static permittivity", "methods_and_checks": ["DFT, for one domain at 0 K, from structures that the learned potential PET-MAD proposed. Each functional has its own relaxations. Against measurements, the static permittivity of stress-free cells in r²SCAN+rVV10 had errors of −31 to +145% (8 values) in HfO2 and its alloys and −11 to +27% (6 values) in ZrO2 and its alloys."], "members": [{"member": "n = 0 (Zr30Ge2O64)", "r²SCAN+rVV10": 39.3, "r²SCAN": 44.5, "PBEsol": 41.4, "LDA": 33.5, "HSE06": 43.3}, {"member": "n = 1 (Zr30Ge2O63)", "r²SCAN+rVV10": 39.4, "r²SCAN": 41.9, "PBEsol": 42.4, "LDA": 36.3, "HSE06": 40.1}, {"member": "n = 2 (Zr30Ge2O62)", "note": "In HSE06 the tetragonal cell has distorted with the cell's own period, and only 62% of the Hf and Zr that could have eight bonds keep them. That can halve its permittivity. The other methods are in a less distorted form.", "r²SCAN+rVV10": 39.7, "r²SCAN": 42.2, "PBEsol": 41.9, "LDA": 37.1, "HSE06": 35.5}], "agreement": {"margin": 0.4, "all methods": {"on_each_member's_sign": {"agree": 3, "disagree": 0}, "on_each_pair's_order": {"agree": 0, "disagree": 3}}, "r²SCAN against r²SCAN+rVV10": {"on_each_member's_sign": {"agree": 3, "disagree": 0}, "on_each_pair's_order": {"agree": 0, "disagree": 0, "too_close_to_tell": 3}, "mean_difference": 3.4, "mean_absolute_difference_as_percent_of_the_mean_size": 8.6, "mean_absolute_difference_in_changes_between_members_as_percent_of_their_mean_size": null}, "PBEsol against r²SCAN+rVV10": {"on_each_member's_sign": {"agree": 3, "disagree": 0}, "on_each_pair's_order": {"agree": 0, "disagree": 0, "too_close_to_tell": 3}, "mean_difference": 2.43, "mean_absolute_difference_as_percent_of_the_mean_size": 6.2, "mean_absolute_difference_in_changes_between_members_as_percent_of_their_mean_size": null}, "LDA against r²SCAN+rVV10": {"on_each_member's_sign": {"agree": 3, "disagree": 0}, "on_each_pair's_order": {"agree": 0, "disagree": 0, "too_close_to_tell": 3}, "mean_difference": -3.83, "mean_absolute_difference_as_percent_of_the_mean_size": 9.7, "mean_absolute_difference_in_changes_between_members_as_percent_of_their_mean_size": null}, "HSE06 against r²SCAN+rVV10": {"on_each_member's_sign": {"agree": 3, "disagree": 0}, "on_each_pair's_order": {"agree": 0, "disagree": 0, "too_close_to_tell": 3}, "mean_difference": 0.167, "mean_absolute_difference_as_percent_of_the_mean_size": 7.5, "mean_absolute_difference_in_changes_between_members_as_percent_of_their_mean_size": null}}}, {"quantity": "the monoclinic phase's mean static permittivity", "methods_and_checks": ["DFT, for one domain at 0 K, from structures that the learned potential PET-MAD proposed. Each functional has its own relaxations. Against measurements, the static permittivity of stress-free cells in r²SCAN+rVV10 had errors of −31 to +145% (8 values) in HfO2 and its alloys and −11 to +27% (6 values) in ZrO2 and its alloys."], "members": [{"member": "n = 0 (Zr30Ge2O64)", "r²SCAN+rVV10": 19.7, "r²SCAN": 20.3, "PBEsol": 20.5, "LDA": 19.4, "HSE06": 19.2}, {"member": "n = 1 (Zr30Ge2O63)", "r²SCAN+rVV10": 19.5, "r²SCAN": 19.8, "PBEsol": 20.5, "LDA": 19.4, "HSE06": 19.0}, {"member": "n = 2 (Zr30Ge2O62)", "r²SCAN+rVV10": 20.1, "r²SCAN": 20.4, "PBEsol": 21.3, "LDA": 20.1, "HSE06": 19.6}], "agreement": {"margin": 0.2, "all methods": {"on_each_member's_sign": {"agree": 3, "disagree": 0}, "on_each_pair's_order": {"agree": 1, "disagree": 0, "too_close_to_tell": 2}}, "r²SCAN against r²SCAN+rVV10": {"on_each_member's_sign": {"agree": 3, "disagree": 0}, "on_each_pair's_order": {"agree": 1, "disagree": 0, "too_close_to_tell": 2}, "mean_difference": 0.4, "mean_absolute_difference_as_percent_of_the_mean_size": 2.0, "mean_absolute_difference_in_changes_between_members_as_percent_of_their_mean_size": 50.0}, "PBEsol against r²SCAN+rVV10": {"on_each_member's_sign": {"agree": 3, "disagree": 0}, "on_each_pair's_order": {"agree": 2, "disagree": 0, "too_close_to_tell": 1}, "mean_difference": 1.0, "mean_absolute_difference_as_percent_of_the_mean_size": 5.1, "mean_absolute_difference_in_changes_between_members_as_percent_of_their_mean_size": 66.7}, "LDA against r²SCAN+rVV10": {"on_each_member's_sign": {"agree": 3, "disagree": 0}, "on_each_pair's_order": {"agree": 2, "disagree": 0, "too_close_to_tell": 1}, "mean_difference": -0.133, "mean_absolute_difference_as_percent_of_the_mean_size": 0.7, "mean_absolute_difference_in_changes_between_members_as_percent_of_their_mean_size": 50.0}, "HSE06 against r²SCAN+rVV10": {"on_each_member's_sign": {"agree": 3, "disagree": 0}, "on_each_pair's_order": {"agree": 2, "disagree": 0, "too_close_to_tell": 1}, "mean_difference": -0.5, "mean_absolute_difference_as_percent_of_the_mean_size": 2.5, "mean_absolute_difference_in_changes_between_members_as_percent_of_their_mean_size": 0.0}}}]}